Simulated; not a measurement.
{"formula": "Mn2I5Cl", "space_group": "Pm", "property": "band gap", "method": {"name": "HSE06, without phonons or spin–orbit coupling", "program": "dft", "known_error": "We have no test on such magnets, and in our tests on 44 magnetic insulators of 3d metals HSE06 missed the measured gap by 0.7 eV on average."}, "notes": ["Whether the gap is direct is judged in the zone of the magnetic cell, which is twice as large as the crystal's primitive cell and folds its bands.", "Spin–orbit coupling, which is left out, may narrow or close this gap.", "In our tests on 207 iodides, it took 0.2 eV off the gap in the median, and up to 0.5.", "HSE06 can hold up moments and open a false gap in a compound that is really a metal, as many with one d electron or a mixed valence are.", "HSE06 with spin–orbit coupling isn't set up here for magnets.", "The remaining notes are on the crystal's structure and ground state.", "r²SCAN+U+rVV10 can choose the wrong magnetic order, or give one to a crystal that really has none."], "caution": "The crystal's structure or ground state is in some doubt; see the notes after the results.", "values": {"band_gap_eV": 0.09, "gap_type": "indirect", "least_direct_gap_eV": 0.45, "band_gap_with_spin_orbit_eV": null, "sizes_of_the_largest_moments_within_atomic_spheres_μB": {"Mn": 4.35, "I": 0.27}}, "structure": {"cell": {"a": 6.327, "b": 7.017, "c": 6.475, "beta": 109}, "sites": [["Mn", "2c", 0, 0.2598, 0], ["I", "1a", 0.0015, 0, 0.3396], ["I", "1a", 0.3504, 0, 0.0034], ["I", "1a", 0.6872, 0, 0.6891], ["I", "1b", 0.0668, 0.5, 0.6692], ["I", "1b", 0.3384, 0.5, 0.3186], ["Cl", "1b", 0.7246, 0.5, 0.0094]], "relaxed_in": "r²SCAN+U+rVV10 (U = 1.7 eV on Mn)", "starting_structure": "a calculated one from the Open Quantum Materials Database"}, "ground_state": {"method": "r²SCAN+U+rVV10", "program": "dft", "energy_above_hull_meV_per_atom": 156, "band_gap_eV": 0.0, "band_gap_with_spin_orbit_eV": 0.0, "magnetic_order": "antiferromagnetic", "kind_of_order_is_decided_in_this_method": false}, "notes_on_the_results": {"notes": ["The remaining notes are on the crystal's structure and ground state.", "The crystal's relaxation began in space group Amm2 with 8 atoms in the primitive cell, and didn't keep that symmetry.", "The magnetic order is undecided, since the lowest states are too close to rank with confidence.", "Against the structure on which the magnetic orders were first compared, the lowest one's relaxation strains the crystal by up to 9.3% and shifts atoms by up to 0.18 Å.", "The crystal comes out as a metal with its U, which suits insulators: a U favours moments, and an order of charges or orbitals that would open a gap can be missed.", "Spin–orbit coupling takes the ground state's density of states at the Fermi level from 0.26 to 0.31 per eV per atom."]}, "run_times": {"this_property": ["HSE06 single point with band energies, 10 runs (16 atoms, 36 k-points, spin-polarised): from 3.4 min (bands at 8 k-points) to 5.3 min (bands at 15 k-points) on 32 vCPUs (Intel Xeon), summing to 42 min.", "PBEsol+U single point, 2 runs (16 atoms, 4 k-points, spin-polarised): 10 to 14 s each on 4 vCPUs (Intel Xeon).", "PBEsol+U search for the lowest filling of the orbitals (16 atoms, 4 k-points, spin-polarised, light settings): 25 s on 4 vCPUs (Intel Xeon).", "Together these used 23 vCPU-hours."]}}